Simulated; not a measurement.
{"formula": "Mn3Sn", "space_group": "P6_3/mmc", "property": "dilute substitutional solute", "of": {"solute": "Cu"}, "method": {"name": "r²SCAN supercell, relaxed in a fixed cell and corrected for its strain", "program": "dft", "known_error": "In pure non-magnetic metals, plain r²SCAN missed 22 measured heats of solution by 0.13 eV on average and up to 0.5, 32 changes of volume by 0.6 Å³ and up to 3.8, with transition metals' the worst, and 18 bindings with a vacancy by 0.07 eV and up to 0.2, and all three heats at saturation were 0.3 to 0.7 eV too high; no compound was checked; no magnet was checked in this functional."}, "notes": ["One atom of Cu took the place of one of Mn or Sn in an antiferromagnetic supercell of 64 atoms that repeats every 10.9 Å, and the atoms were relaxed in the fixed cell. Each of six unlike sites was calculated.", "No site between the atoms was calculated. Each relaxation kept its starting symmetry, so a lower form with less would have been missed. Zero-point motion and the entropy of vibrations are left out.", "The values leave out spin–orbit coupling.", "The remaining notes are on the crystal's structure and ground state.", "A real form can lie above another if it is made at high pressure or temperature. DFT can also misrank two forms, as r²SCAN puts rutile above anatase, and hcp Co above bcc.", "r²SCAN can give a metal moments that are too large, or that the real one lacks, and can choose the wrong order.", "r²SCAN's large moments on Mn made several metals' volumes over 5% too large in our tests."], "caution": "The crystal's structure or ground state is in some doubt; see the notes after the results.", "values": {"replaces": "Mn", "heat_of_solution_from_its_element_eV": 0.12, "chemical_potential_of_the_replaced_atom_for_that_heat_from_its_element_eV": 0.0, "heat_of_solution_at_saturation_eV": 0.47, "change_of_volume_Å3_per_solute_atom": -2.4}, "structure": {"cell": {"a": 5.744, "c": 4.621}, "sites": [["Mn", "6h", 0.8381, 0.6762, 0.25], ["Sn", "2c", "1/3", "2/3", 0.25]], "relaxed_in": "r²SCAN", "starting_structure": "a measured one from the Crystallography Open Database"}, "ground_state": {"method": "r²SCAN", "program": "dft", "energy_above_hull_meV_per_atom": 17, "magnetic_order": "antiferromagnetic"}, "notes_on_the_results": {"notes": ["Its heat of solution on Mn is 0.12 eV, counted from fcc Cu (space group Fm-3m). That is for the growth of the host that favours the solute most, with a chemical potential, counted from the element at 0 K, of 0.00 eV for Mn, in equilibrium with solid Mn₃Sn₂ from the Materials Project. It would be 0.18 eV on Mn, 0.18 eV on Mn, 0.32 eV on Mn, 0.48 eV on Sn and 0.69 eV on Sn, in the growth that favours each. At saturation the heat on Mn is 0.47 eV, with chemical potentials, counted from the elements at 0 K, of −0.35 eV for Cu and 0.00 eV for Mn, in equilibrium with solid Mn₃Sn₂ from the Materials Project and solid Mn₂Cu from our own calculations. The higher that is, the less dissolves.", "Relaxing moves the nearest atoms: 8 Mn by under 0.01 Å on average; 4 Sn by 0.01 Å inwards on average. By the cell's stress and the host's bulk modulus, each atom of Cu would shrink the crystal by 2.4 Å³, or 14% of a mean atom's volume. The Cu has next to no moment.", "The remaining notes are on the crystal's structure and ground state.", "The crystal lies 17 meV per atom above another structure of this formula, one built by analogy with a form of Ni₃Sn, in space group Pm-3m.", "A non-collinear magnetic order, of which none was calculated, is likely to be lower.", "In its magnetic order, a distortion strains the crystal by up to 0.4% and shifts atoms by up to 0.04 Å, which is averaged out in the structure that is given."]}, "run_times": {"this_property": ["Choice of a supercell: 2 s on 16 vCPUs (Intel Xeon).", "r²SCAN single point, 19 runs (spin-polarised): from 65 s (16 atoms, 756 k-points) to 11 min (64 atoms, 189 k-points) on 16 vCPUs (AMD EPYC), summing to 62 min.", "r²SCAN single point, 2 runs (64 atoms, 189 k-points, spin-polarised): 7.0 to 7.8 min each on 32 vCPUs (AMD EPYC).", "r²SCAN relaxation in a fixed cell, 12 runs (64 atoms, 16 k-points, spin-polarised): from 97 s (4 steps) to 3.0 min (6 steps) on 16 vCPUs (AMD EPYC), summing to 27 min.", "Together these used 31 vCPU-hours.", "Its runs, timed or not, include those on the perfect crystal, but not any shared ones behind its elements' energies and its competing phases."]}}